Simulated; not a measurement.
{"formula": "TlMo6O17", "space_group": "P-3m1", "property": "orbital make-up of the electronic states", "method": {"name": "r²SCAN+U (U = 2.7 eV on Mo), with Löwdin's projections of the states", "program": "our DFT code", "known_error": "In our tests on eleven compounds of Cr to Ni, VASP's U, which acts on other orbitals than our DFT code's, gave the d states 1 to 9 points more of the valence edge, in one made the lowest empty state another band's, and moved the d states' centre up by up to 0.4 eV and the anion's p down by up to 0.6 in the five where those were compared, while another choice of orbitals often changes a share by 10 to 60% of itself."}, "notes": ["Our DFT code projects the states on free atoms' orbitals, made orthogonal by Löwdin's method, and our own script averages over energy, so counts and shares are approximate.", "A shell's centre is the mean energy of the middle 80% of its filled states, over all its element's atoms, and its marks are the means around their 10% and 90% points. Its count includes its share of the bonds, so a formally empty shell has one too.", "What a shell has below the lowest energy that is counted, as in the 2s bands of N, O and F, is left out, so its count can be short.", "Energies are from the Fermi level, and states are counted down to −12 eV, or −17 for Tl 6s. A shell may have gaps between its marks, so its centre is a mean and needn't be a level. Weight in a distant band can pull a mark far out, and the centre too.", "The U lowers the filled states of the shell that it acts on and raises the empty ones, so these figures depend on its size.", "Densities of states are of both spins, and are converged to about 5%, except beside narrow peaks and in dips. Those at the Fermi level are averaged over about 0.1 eV, so beside a steep edge they take in its tail.", "The rest of the states lies in shells that aren't named, such as most elements' outer s, or in no orbital, as between the atoms. Most metals' empty p shells aren't projected on, so their neighbours' counts and shares take in part of that weight.", "These states are calculated without spin–orbit coupling, which would split Tl 6p.", "The remaining notes are on the crystal's structure and ground state.", "r²SCAN+U can choose the wrong magnetic order, or give one to a crystal that really has none.", "A U can give moments to a compound with one d electron that really has none, as it does the metal SrVO₃, and VO₂, whose ions really pair."], "caution": "The crystal's structure or ground state is in some doubt; see the notes after the results.", "values": {"filled_shells": {"Tl 6s": {"electrons_per_atom": 1.9, "centre_eV": -4.22, "lower_mark_eV": -7.1, "upper_mark_eV": -2.8}, "Tl 6p": {"electrons_per_atom": 0.4, "centre_eV": -5.02, "lower_mark_eV": -7.0, "upper_mark_eV": -3.5}, "Mo 4d": {"electrons_per_atom": 3.5, "centre_eV": -5.9, "lower_mark_eV": -7.8, "upper_mark_eV": -1.9}, "O 2p": {"electrons_per_atom": 4.7, "centre_eV": -4.74, "lower_mark_eV": -7.3, "upper_mark_eV": -2.9}}, "states_at_the_fermi_level_per_eV_per_atom": 0.039, "mean_states_per_eV_per_atom_in_ranges_from_the_fermi_level": {"−1.5 to 0 eV": 0.083, "−0.3 to 0 eV": 0.041, "0 to 0.3 eV": 0.042, "0 to 1.5 eV": 0.26}, "shares_at_the_fermi_level_percent": {"Mo 4d": 76, "O 2p": 21, "the rest": 2}, "states_at_the_fermi_level_per_eV_per_atom_of_its_element": {"Tl 6s": 0.0, "Tl 6p": 0.001, "Mo 4d": 0.12, "O 2p": 0.012}}, "structure": {"cell": {"a": 5.559, "c": 14.046}, "sites": [["Tl", "1a", 0, 0, 0], ["Mo", "2c", 0, 0, 0.2861], ["Mo", "2d", "1/3", "2/3", 0.1409], ["Mo", "2d", "1/3", "2/3", 0.5687], ["O", "2d", "1/3", "2/3", 0.018], ["O", "3f", 0.5, 0, 0.5], ["O", "6i", 0.1588, 0.8412, 0.1817], ["O", "6i", 0.1631, 0.8369, 0.6551]], "relaxed_in": "r²SCAN+U (U = 2.7 eV on Mo)", "starting_structure": "a calculated one from the Materials Project"}, "ground_state": {"method": "r²SCAN+U", "program": "our DFT code", "energy_above_hull_meV_per_atom": 13, "magnetic_order": "antiferromagnetic"}, "notes_on_the_results": {"notes": ["Within 1.5 eV of the Fermi level the density of states, per eV and atom and averaged over about 0.1 eV, is highest (0.56) at the upper end of that range. Unaveraged, it is under 0.002, as in a gap or a very light band, from about −2.27 to −0.97 eV.", "The remaining notes are on the crystal's structure and ground state.", "In its magnetic order, a distortion shifts atoms by up to 0.01 Å, which is averaged out in the structure that is given.", "The electrons with a U may settle in several states, and this is the lowest that a search found in this cell.", "The ground state's Fermi level lies about 0.9 eV above a gap of about 1.3 eV, with 6 electrons between them for every 48 atoms.", "The crystal comes out as a metal with its U, which suits insulators: a U favours moments, and an order of charges or orbitals that would open a gap can be missed."]}, "run_times": {"this_property": ["Our DFT code, r²SCAN+U single point with density of states (48 atoms, 84 k-points, 420-point k-mesh for the density of states, spin-polarised): 7.9 min on 16 vCPUs (AMD EPYC)."]}}